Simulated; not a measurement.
{"film": "amorphous Hf₂Si₂O₅N₂", "gas": "H₂", "bond": "Hf–O", "reaction": "Hf–O + H₂ → Hf–H + H–O", "method": "Plane-wave PAW DFT in VASP 6.6.1, at Γ, in fixed periodic cells with one molecule and no spin. The learned potential PET-MAD, with D3(BJ), proposed paths from each bond's roomiest sides, chose the bonds that DFT repeats, and chose the optimiser's steps. r²SCAN+rVV10 converged every minimum and saddle on its own forces at 400 eV, and relaxed down both sides of each saddle. Vibrations, and the energies that an outcome or a doubt quotes, are also at those settings. The other energies are single points at those structures, at 600 eV and with harder PAW datasets for most non-metals, in r²SCAN+rVV10, r²SCAN, rev-vdW-DF2 and PBE0-D3(BJ), of which the last three may prefer other structures. The top and the products were also tried as a triplet and with opposed spins, in r²SCAN+rVV10.", "cells": "The film is modelled by 6 periodic cells, with no surface, which were chosen from 12 for a low energy, a wide gap and few dangling bonds. First the learned potential PET-MAD-S 1.6 quenched them from the melt at a median of about 70 K/ps, with springs to keep hot anions from pairing. r²SCAN, in an earlier build of our DFT code, then aged each by keeping whichever of over 100 local disturbances lowered it, and r²SCAN+rVV10 relaxed it to zero stress. This record uses 3 of them, with their atoms relaxed again in VASP.", "atoms_in_a_cell": {"Hf": 20, "N": 20, "O": 50, "Si": 20}, "check_against_measurements": "These reactions missed our check against the literature, which is thin, and covers only H₂O and H₂ at Si–O, Ge–O, Si–Si and Si–N. With zero-point energies, r²SCAN+rVV10's lowest energies of reaction were 0.5 to 1.6 eV under four measured enthalpies, in silica, a sodium silicate and amorphous silicon, with one sign right. That mean error of 1.1 eV, or 530% of their size, misses both our first mark of 35% and the looser 0.3 eV that replaced it. Looking afterwards, we found each measured value between our lowest and typical ones, so these quickly made cells' most strained bonds are probably weaker than those that such measurements see. Only two of three measured orders were right, as H₂ came out harder to free from silicon than from its nitride. Two barriers met their mark of 25% on average, which says little: H₂'s release from silicon was 36% too high, and SiO₂'s typical barrier for H₂O matched a value that a model only extrapolates from the growth of cracks.", "known_errors": "In 14 such reactions of small molecules, all four functionals put the top too low against CCSD(T), by 0.16 to 0.23 eV on average (12 to 18%). So their agreement doesn't bound the error, and a rate may be 10³ to 10⁴ times too high at 25 °C, though tunnelling would raise the true one. Their energies of reaction were 0.03 to 0.05 eV off (4 to 8%). At 26 bonds in films, none of them a sulphide or selenide, our second DFT code agreed in r²SCAN+rVV10 to about 0.01 eV (1 to 2%). So did a 2×2×2 mesh, but for In₂O₃ and silicon's Si–Si, where it was 0.05 to 0.08 eV higher (3 to 13%). The search can miss the molecule's lowest pose near a bond, which leaves a barrier too low. The rest is by the learned potential. In a cell twice as wide, tops moved by 0.05 eV on average (3%) and products by 0.08 eV (13%), mostly down. The choice of random bonds leaves a typical value unsure by about 0.2 eV (11% of a top, and 27% of an energy of reaction), and a lowest value depends on these cells' few most strained bonds. The search is less sure in a film with a metal. In three of six such cases, twice the effort found a top or products 0.3 to 0.4 eV lower (about half the lowest values' mean size). It moved medians by up to 0.4 eV (45% of their mean size) for H₂O, and by up to 1.9 eV (160%) for HBr in Al₂O₃, so a large molecule's typical values in a dense film mean little.", "definitions": "The molecule H–Y splits across one of the film's bonds M–X, to give M–Y and X–H. Here M is Hf, X is O, and Y is the molecule's other H. At a metal, Y usually ends among several cations, of which M is only one and needn't be the nearest, so a film's different bonds can give much the same products. Energies over the free gas include the strain of making room in a cell of fixed volume, which a surface would spare, and which can outweigh the bonds' own energies in a dense film or for a large molecule. The molecule reacts alone, inside the film. A second molecule, a surface, a charge or a radical can lower the barrier greatly. Other reactions, as where H goes to an atom that isn't bonded to M, weren't searched, and may be easier or end lower. These products too may lie lower once they have moved further apart. The top is the path's highest saddle, and the barrier counts from the lowest minimum found before it, which is usually the intact molecule near the bond or bound to M. Its way through the film to that minimum isn't included, and may be the slower step. The potential also proposed other forms of the molecule and of the products near the path's two ends, and the ways between those and the path weren't followed. The energy of reaction is that of the products' lowest form found. Where the film relaxed lower once the gas was taken away, energies count from that. Rates are for one bond, by harmonic transition-state theory, with no tunnelling or back reaction. Only the molecule, M, X and X's own H vibrate, none more softly than 60 cm⁻¹. A prefactor goes with the barrier as given, and so holds the zero-point term. The rate at 1 bar is the rate once there times the chance that a molecule is there, in equilibrium with an ideal gas, and free energies have each gas at 1 bar. The film needn't last at these temperatures.", "search": "The cells have 244 such bonds. The potential searched 24 at random, and 24 more whose tops or products were their cell's lowest in a quicker look at the rest. At the random ones it found a saddle at 19, products that didn't last at 4 and other bonds reacting too or instead at 1. Those counts aren't DFT's. At each bond with a barrier the potential then tried eight more poses of the intact molecule, and any in which the film had moved far or settled was passed over. DFT relaxed the lowest if it looked likely to add at least 0.08 eV and a tenth to the barrier, beyond any lasting change of the film at the path's start. ", "summary_eV": {"the lowest top over the free gas": {"r²SCAN+rVV10": 0.68, "r²SCAN": 0.82, "rev-vdW-DF2": 0.78, "PBE0-D3(BJ)": 0.68, "note": "M and X stay bonded. The path's own end is only 0.13 eV under its top, so the way on to the products' lowest form may pass higher."}, "the barrier at the bond with the lowest top": {"r²SCAN+rVV10": 0.91, "r²SCAN": 0.93, "rev-vdW-DF2": 0.94, "PBE0-D3(BJ)": 0.93, "note": "M and X stay bonded. The path's own end is only 0.13 eV under its top, so the way on to the products' lowest form may pass higher."}, "the lowest energy of reaction": {"r²SCAN+rVV10": -0.28, "r²SCAN": -0.14, "rev-vdW-DF2": -0.21, "PBE0-D3(BJ)": -0.37}, "a typical top over the free gas": {"r²SCAN+rVV10": 2.03, "r²SCAN": 2.16, "rev-vdW-DF2": 2.06, "PBE0-D3(BJ)": 1.94, "note": "It's over 3 bonds. M and X stay bonded at 3 of them. A doubt at one of them: The path's own end is only 0.19 eV under its top, so the way on to the products' lowest form may pass higher."}, "a typical barrier": {"note": "None is given at a metal, where it would mostly measure dragging a bound molecule from another cation to a crowded bond."}, "a typical energy of reaction": {"r²SCAN+rVV10": 1.41, "r²SCAN": 1.54, "rev-vdW-DF2": 1.47, "PBE0-D3(BJ)": 1.27, "note": "It's over 3 bonds. M and X stay bonded at 3 of them."}}, "methods_agree_on": {"the sign of the lowest energy of reaction": true, "the sign of a typical energy of reaction": true, "the order of the bonds' tops": true, "the order of their energies of reaction": true}, "bonds": [{"cell": 1, "atoms_M_and_X": [1, 78], "chosen_for": "being typical", "outcome": "The path has one saddle. The molecule rests on another atom than M, and the barrier includes its move from there, where it may split more easily. M and X stay bonded in the products.", "over_the_free_gas_and_the_bare_film_eV": {"before the top": {"r²SCAN+rVV10": 0.27, "r²SCAN": 0.39, "rev-vdW-DF2": 0.34, "PBE0-D3(BJ)": 0.22}, "top": {"r²SCAN+rVV10": 1.85, "r²SCAN": 1.96, "rev-vdW-DF2": 1.95, "PBE0-D3(BJ)": 1.7}, "products": {"r²SCAN+rVV10": 1.75, "r²SCAN": 1.87, "rev-vdW-DF2": 1.86, "PBE0-D3(BJ)": 1.57}}, "barrier_eV": {"r²SCAN+rVV10": 1.58, "r²SCAN": 1.57, "rev-vdW-DF2": 1.62, "PBE0-D3(BJ)": 1.48}, "r²SCAN+rVV10": {"zero-point_energies_to_add_eV": {"before the top": 0.19, "top": 0.14, "products": 0.26}, "top's_imaginary_wavenumber_with_the_rest_of_the_film_held_per_cm": 542, "bare_film": {"M's_neighbours_Å": "O 1.95, O 2.09, N 2.13, O 2.17, O 2.25, O 2.35, O 2.42", "X's_neighbours_Å": "Si 1.66, Hf 2.17, Hf 2.21", "angles_at_X_from_M_degrees": [98, 121], "distances_Å": {"M–X": 2.17}, "Bader_charges": {"M": 2.58, "X": -1.52}, "gap_at_Γ_eV": {"r²SCAN+rVV10": 3.65, "PBE0-D3(BJ)": 5.32}}, "before the top": {"distances_Å": {"M–X": 2.17, "M–Y": 3.69, "Y–H": 0.76, "X–H": 2.36}, "Bader_charges": {"M": 2.57, "X": -1.52, "Y": 0.12, "H": -0.13}, "Y's_neighbours_Å": "H 0.76, Hf 2.31", "gap_at_Γ_eV": {"r²SCAN+rVV10": 3.66, "PBE0-D3(BJ)": 5.33}}, "top": {"distances_Å": {"M–X": 2.32, "M–Y": 2.15, "Y–H": 1.27, "X–H": 1.09}, "Bader_charges": {"M": 2.53, "X": -1.47, "Y": -0.53, "H": 0.55}, "other_bonds_changed": {"made": {"Hf–H(Y)": 1}}, "gap_at_Γ_eV": {"r²SCAN+rVV10": 3.61, "PBE0-D3(BJ)": 5.27}}, "products": {"distances_Å": {"M–X": 2.33, "M–Y": 2.05, "Y–H": 1.98, "X–H": 0.99}, "Bader_charges": {"M": 2.54, "X": -1.47, "Y": -0.56, "H": 0.65}, "Y's_neighbours_Å": "Hf 1.99, Hf 2.05", "other_bonds_changed": {"made": {"Hf–H(Y)": 1}}, "gap_at_Γ_eV": {"r²SCAN+rVV10": 3.64, "PBE0-D3(BJ)": 5.31}}, "atoms_about_M_at_the_top_Å": "Hf(M) 0.00 0.00 0.00; O 0.39 -1.26 -1.41; O -1.18 0.84 -1.52; N -0.57 -1.80 1.01; H(Y) -0.27 2.11 0.27; O 1.91 0.88 -0.47; H(H) -1.27 1.62 0.87; O(X) -1.96 0.77 0.98; O 1.88 -0.96 1.25; O 0.66 1.25 2.08; Si 0.93 -2.31 1.59; Si 2.96 -0.28 0.22; Hf -3.11 0.88 -1.15; Si -2.44 0.10 2.50; Hf 1.37 3.02 1.22; O -1.26 0.28 3.60; O -3.01 -1.35 2.27; O 1.77 3.66 -0.93; N -1.05 3.88 -1.63; Si 0.28 4.53 -0.87; N 0.18 4.59 0.81; O -3.57 1.16 2.95; O -4.44 2.21 0.38; O -2.39 4.21 1.55", "rates": {"25 °C": {"log10_prefactor_per_s": 13.4, "log10_rate_once_there_per_s": -13.3, "log10_rate_at_1_bar_per_s": -26.1, "its_range_over_the_methods": [-28.1, -23.6], "free_energy_of_reaction_eV": 2.31}, "400 °C": {"log10_prefactor_per_s": 13.0, "log10_rate_once_there_per_s": 1.1, "log10_rate_at_1_bar_per_s": -8.1, "its_range_over_the_methods": [-8.9, -6.9], "free_energy_of_reaction_eV": 2.82}, "900 °C": {"log10_prefactor_per_s": 12.8, "log10_rate_once_there_per_s": 6.0, "log10_rate_at_1_bar_per_s": -2.0, "its_range_over_the_methods": [-2.5, -1.3], "free_energy_of_reaction_eV": 3.51}}}}, {"cell": 2, "atoms_M_and_X": [5, 72], "chosen_for": "a low top", "outcome": "The path has one saddle. The barrier counts from another minimum of the molecule's, which lies 0.05 eV under the path's start. The products' lowest form is 0.34 eV under the path's own end. M and X stay bonded in the products.", "over_the_free_gas_and_the_bare_film_eV": {"before the top": {"r²SCAN+rVV10": -0.23, "r²SCAN": -0.11, "rev-vdW-DF2": -0.16, "PBE0-D3(BJ)": -0.25}, "top": {"r²SCAN+rVV10": 0.68, "r²SCAN": 0.82, "rev-vdW-DF2": 0.78, "PBE0-D3(BJ)": 0.68}, "products": {"r²SCAN+rVV10": 0.18, "r²SCAN": 0.33, "rev-vdW-DF2": 0.31, "PBE0-D3(BJ)": 0.11}}, "barrier_eV": {"r²SCAN+rVV10": 0.91, "r²SCAN": 0.93, "rev-vdW-DF2": 0.94, "PBE0-D3(BJ)": 0.93}, "r²SCAN+rVV10": {"zero-point_energies_to_add_eV": {"before the top": 0.11, "top": 0.12, "products": 0.23}, "top's_imaginary_wavenumber_with_the_rest_of_the_film_held_per_cm": 679, "bare_film": {"M's_neighbours_Å": "O 1.96, O 2.02, O 2.07, O 2.21, O 2.24, O 2.24", "X's_neighbours_Å": "Hf 2.00, Hf 2.09, Hf 2.21", "angles_at_X_from_M_degrees": [99, 137], "distances_Å": {"M–X": 2.21}, "Bader_charges": {"M": 2.64, "X": -1.29}, "gap_at_Γ_eV": {"r²SCAN+rVV10": 3.14, "PBE0-D3(BJ)": 4.85}}, "before the top": {"distances_Å": {"M–X": 2.21, "M–Y": 3.55, "Y–H": 0.76, "X–H": 3.37}, "Bader_charges": {"M": 2.64, "X": -1.29, "Y": -0.07, "H": 0.06}, "Y's_neighbours_Å": "H 0.76", "gap_at_Γ_eV": {"r²SCAN+rVV10": 3.21, "PBE0-D3(BJ)": 4.89}}, "top": {"distances_Å": {"M–X": 2.76, "M–Y": 1.97, "Y–H": 1.01, "X–H": 1.24}, "Bader_charges": {"M": 2.56, "X": -1.25, "Y": -0.43, "H": 0.42}, "other_bonds_changed": {"made": {"Hf(M)–O": 1, "Hf–O": 1}, "parted": {"Hf–O": 1}}, "gap_at_Γ_eV": {"r²SCAN+rVV10": 3.19, "PBE0-D3(BJ)": 4.9}}, "products": {"distances_Å": {"M–X": 2.38, "M–Y": 2.08, "Y–H": 3.55, "X–H": 0.97}, "Bader_charges": {"M": 2.58, "X": -1.33, "Y": -0.59, "H": 0.63}, "Y's_neighbours_Å": "Hf 2.08, Hf 2.14", "other_bonds_changed": {"made": {"Hf–O": 1, "Hf–H(Y)": 1}, "parted": {"Hf–O": 1}}, "gap_at_Γ_eV": {"r²SCAN+rVV10": 3.26, "PBE0-D3(BJ)": 4.97}}, "atoms_about_M_at_the_top_Å": "Hf(M) 0.00 0.00 0.00; O 0.27 -1.88 -0.28; H(Y) -1.82 0.50 0.54; O 1.72 0.43 1.03; O 0.52 1.91 -0.72; H(H) -1.42 1.19 1.15; O -1.09 0.10 -1.96; O -0.49 -0.78 2.16; O 1.76 0.02 -1.66; O(X) -0.69 1.96 1.81; Hf 0.59 3.23 0.90; O -2.83 2.72 0.71; O 0.81 1.25 4.30; Hf -2.20 3.37 2.53; O -3.29 1.91 3.28; N -0.60 4.77 1.77; O -1.07 3.04 4.40", "rates": {"25 °C": {"log10_prefactor_per_s": 12.4, "log10_rate_once_there_per_s": -3.0, "log10_rate_at_1_bar_per_s": -5.9, "its_range_over_the_methods": [-8.3, -5.8], "free_energy_of_reaction_eV": 0.71}, "400 °C": {"log10_prefactor_per_s": 12.2, "log10_rate_once_there_per_s": 5.4, "log10_rate_at_1_bar_per_s": 1.0, "its_range_over_the_methods": [-0.1, 1.0], "free_energy_of_reaction_eV": 1.21}, "900 °C": {"log10_prefactor_per_s": 12.0, "log10_rate_once_there_per_s": 8.1, "log10_rate_at_1_bar_per_s": 3.4, "its_range_over_the_methods": [2.7, 3.4], "free_energy_of_reaction_eV": 1.87}}}, "doubts": ["Some of these results are doubtful; see the notes after them."], "notes_on_the_results": {"doubts": ["The path's own end is only 0.13 eV under its top, so the way on to the products' lowest form may pass higher."]}}, {"cell": 2, "atoms_M_and_X": [13, 56], "chosen_for": "low products", "outcome": "The path has one saddle.", "over_the_free_gas_and_the_bare_film_eV": {"before the top": {"r²SCAN+rVV10": 0.83, "r²SCAN": 0.95, "rev-vdW-DF2": 0.91, "PBE0-D3(BJ)": 0.77}, "top": {"r²SCAN+rVV10": 1.34, "r²SCAN": 1.45, "rev-vdW-DF2": 1.43, "PBE0-D3(BJ)": 1.27}, "products": {"r²SCAN+rVV10": -0.28, "r²SCAN": -0.14, "rev-vdW-DF2": -0.21, "PBE0-D3(BJ)": -0.37}}, "barrier_eV": {"r²SCAN+rVV10": 0.51, "r²SCAN": 0.5, "rev-vdW-DF2": 0.52, "PBE0-D3(BJ)": 0.5}, "r²SCAN+rVV10": {"zero-point_energies_to_add_eV": {"before the top": 0.22, "top": 0.15, "products": 0.24}, "top's_imaginary_wavenumber_with_the_rest_of_the_film_held_per_cm": 433, "bare_film": {"M's_neighbours_Å": "O 1.93, N 2.10, N 2.11, O 2.11, O 2.33, O 2.35", "X's_neighbours_Å": "Hf 2.02, Hf 2.11, Hf 2.24", "angles_at_X_from_M_degrees": [91, 122], "distances_Å": {"M–X": 2.11}, "Bader_charges": {"M": 2.53, "X": -1.33}, "gap_at_Γ_eV": {"r²SCAN+rVV10": 3.14, "PBE0-D3(BJ)": 4.85}}, "before the top": {"distances_Å": {"M–X": 2.21, "M–Y": 2.36, "Y–H": 0.76, "X–H": 2.23}, "Bader_charges": {"M": 2.51, "X": -1.32, "Y": -0.08, "H": 0.06}, "Y's_neighbours_Å": "H 0.76, Hf 2.26, Hf 2.36", "gap_at_Γ_eV": {"r²SCAN+rVV10": 3.26, "PBE0-D3(BJ)": 4.95}}, "top": {"distances_Å": {"M–X": 3.47, "M–Y": 2.05, "Y–H": 0.87, "X–H": 1.48}, "Bader_charges": {"M": 2.44, "X": -1.23, "Y": -0.32, "H": 0.27}, "gap_at_Γ_eV": {"r²SCAN+rVV10": 3.29, "PBE0-D3(BJ)": 4.97}}, "products": {"distances_Å": {"M–X": 3.94, "M–Y": 1.96, "Y–H": 3.09, "X–H": 1.0}, "Bader_charges": {"M": 2.46, "X": -1.33, "Y": -0.59, "H": 0.68}, "Y's_neighbours_Å": "Hf 1.96, Hf 1.98", "other_bonds_changed": {"made": {"Hf–O": 1, "Hf–H(Y)": 1}}, "gap_at_Γ_eV": {"r²SCAN+rVV10": 3.24, "PBE0-D3(BJ)": 4.91}}, "atoms_about_M_at_the_top_Å": "Hf(M) 0.00 0.00 0.00; O -0.22 0.63 -1.76; N 1.60 1.13 0.56; H(Y) -1.93 -0.32 0.59; N 0.53 -1.94 -0.57; O -0.71 1.71 1.35; O 0.12 -1.37 1.85; H(H) -2.32 -0.03 -0.14; Si 0.73 2.53 1.04; Si 0.85 -2.56 0.96; O -2.09 2.35 -1.23; Hf -2.00 0.67 -2.75; O(X) -3.21 -0.17 -1.31; Si -2.11 2.11 2.18; O -1.48 -1.18 -3.20; O -3.08 0.83 2.13; Hf -3.46 -1.87 -0.34; O -1.88 -1.84 3.16; O -4.36 -1.42 1.46", "rates": {"25 °C": {"log10_prefactor_per_s": 13.9, "log10_rate_once_there_per_s": 5.2, "log10_rate_at_1_bar_per_s": -17.8, "its_range_over_the_methods": [-19.5, -16.5], "free_energy_of_reaction_eV": 0.26}, "400 °C": {"log10_prefactor_per_s": 13.4, "log10_rate_once_there_per_s": 9.6, "log10_rate_at_1_bar_per_s": -4.3, "its_range_over_the_methods": [-5.1, -3.7], "free_energy_of_reaction_eV": 0.77}, "900 °C": {"log10_prefactor_per_s": 13.2, "log10_rate_once_there_per_s": 11.0, "log10_rate_at_1_bar_per_s": 0.3, "its_range_over_the_methods": [-0.2, 0.6], "free_energy_of_reaction_eV": 1.46}}}}, {"cell": 3, "atoms_M_and_X": [11, 41], "chosen_for": "being typical", "outcome": "The path has one saddle. The molecule rests on another atom than M, and the barrier includes its move from there, where it may split more easily. M and X stay bonded in the products.", "over_the_free_gas_and_the_bare_film_eV": {"before the top": {"r²SCAN+rVV10": 0.33, "r²SCAN": 0.44, "rev-vdW-DF2": 0.46, "PBE0-D3(BJ)": 0.23}, "top": {"r²SCAN+rVV10": 1.7, "r²SCAN": 1.82, "rev-vdW-DF2": 1.76, "PBE0-D3(BJ)": 1.6}, "products": {"r²SCAN+rVV10": 1.13, "r²SCAN": 1.26, "rev-vdW-DF2": 1.18, "PBE0-D3(BJ)": 1.0}}, "barrier_eV": {"r²SCAN+rVV10": 1.37, "r²SCAN": 1.39, "rev-vdW-DF2": 1.3, "PBE0-D3(BJ)": 1.37}, "r²SCAN+rVV10": {"zero-point_energies_to_add_eV": {"before the top": 0.2, "top": 0.14, "products": 0.27}, "top's_imaginary_wavenumber_with_the_rest_of_the_film_held_per_cm": 581, "bare_film": {"M's_neighbours_Å": "O 2.04, O 2.05, N 2.07, O 2.19, N 2.25, O 2.32, O 2.33", "X's_neighbours_Å": "Si 1.65, Hf 2.12, Hf 2.33", "angles_at_X_from_M_degrees": [87, 108], "distances_Å": {"M–X": 2.33}, "Bader_charges": {"M": 2.57, "X": -1.49}, "gap_at_Γ_eV": {"r²SCAN+rVV10": 3.23, "PBE0-D3(BJ)": 4.96}}, "before the top": {"distances_Å": {"M–X": 2.34, "M–Y": 3.47, "Y–H": 0.76, "X–H": 1.98}, "Bader_charges": {"M": 2.58, "X": -1.49, "Y": 0.06, "H": -0.04}, "Y's_neighbours_Å": "H 0.76, Hf 2.24", "gap_at_Γ_eV": {"r²SCAN+rVV10": 3.46, "PBE0-D3(BJ)": 5.17}}, "top": {"distances_Å": {"M–X": 2.65, "M–Y": 2.0, "Y–H": 1.26, "X–H": 1.08}, "Bader_charges": {"M": 2.49, "X": -1.44, "Y": -0.49, "H": 0.53}, "gap_at_Γ_eV": {"r²SCAN+rVV10": 3.31, "PBE0-D3(BJ)": 5.02}}, "products": {"distances_Å": {"M–X": 2.67, "M–Y": 1.96, "Y–H": 3.07, "X–H": 0.98}, "Bader_charges": {"M": 2.5, "X": -1.45, "Y": -0.52, "H": 0.66}, "Y's_neighbours_Å": "Hf 1.96, Hf 2.07", "other_bonds_changed": {"made": {"Hf–H(Y)": 1}}, "gap_at_Γ_eV": {"r²SCAN+rVV10": 3.32, "PBE0-D3(BJ)": 5.04}}, "atoms_about_M_at_the_top_Å": "Hf(M) 0.00 0.00 0.00; H(Y) -0.34 -1.46 1.33; O -0.15 0.95 1.78; O -1.75 -1.03 -0.48; N 0.61 -0.23 -1.99; N -1.27 1.53 -0.92; H(H) -0.11 -2.19 0.32; O 1.87 1.40 -0.22; O 1.92 -0.95 0.99; O(X) 0.61 -2.54 -0.40; Si 0.78 -1.97 -1.99; Hf 1.28 -0.27 2.79; Hf 1.98 -2.99 1.29; N 2.50 -1.98 -2.24; N -0.50 -2.65 -2.83; O 1.32 -2.40 3.13; O -1.83 -2.75 2.84; O 0.69 -4.93 0.68", "rates": {"25 °C": {"log10_prefactor_per_s": 13.8, "log10_rate_once_there_per_s": -9.4, "log10_rate_at_1_bar_per_s": -23.5, "its_range_over_the_methods": [-25.6, -21.8], "free_energy_of_reaction_eV": 1.7}, "400 °C": {"log10_prefactor_per_s": 13.2, "log10_rate_once_there_per_s": 3.0, "log10_rate_at_1_bar_per_s": -6.9, "its_range_over_the_methods": [-7.8, -6.1], "free_energy_of_reaction_eV": 2.2}, "900 °C": {"log10_prefactor_per_s": 13.0, "log10_rate_once_there_per_s": 7.1, "log10_rate_at_1_bar_per_s": -1.3, "its_range_over_the_methods": [-1.8, -0.8], "free_energy_of_reaction_eV": 2.88}}}}, {"cell": 3, "atoms_M_and_X": [16, 45], "chosen_for": "a low top", "outcome": "The path has one saddle. The products' lowest form is 0.07 eV under the path's own end. M and X stay bonded in the products.", "over_the_free_gas_and_the_bare_film_eV": {"before the top": {"r²SCAN+rVV10": 0.25, "r²SCAN": 0.36, "rev-vdW-DF2": 0.36, "PBE0-D3(BJ)": 0.18}, "top": {"r²SCAN+rVV10": 0.97, "r²SCAN": 1.1, "rev-vdW-DF2": 1.08, "PBE0-D3(BJ)": 0.88}, "products": {"r²SCAN+rVV10": 0.81, "r²SCAN": 0.95, "rev-vdW-DF2": 0.88, "PBE0-D3(BJ)": 0.66}}, "barrier_eV": {"r²SCAN+rVV10": 0.73, "r²SCAN": 0.73, "rev-vdW-DF2": 0.73, "PBE0-D3(BJ)": 0.69}, "r²SCAN+rVV10": {"zero-point_energies_to_add_eV": {"before the top": 0.17, "top": 0.13, "products": 0.2}, "top's_imaginary_wavenumber_with_the_rest_of_the_film_held_per_cm": 522, "bare_film": {"M's_neighbours_Å": "O 1.96, O 1.99, N 2.11, O 2.11, O 2.18, N 2.33", "X's_neighbours_Å": "Si 1.62, Hf 1.96", "angles_at_X_from_M_degrees": [131], "distances_Å": {"M–X": 1.96}, "Bader_charges": {"M": 2.53, "X": -1.45}, "gap_at_Γ_eV": {"r²SCAN+rVV10": 3.23, "PBE0-D3(BJ)": 4.96}}, "before the top": {"distances_Å": {"M–X": 1.97, "M–Y": 2.29, "Y–H": 0.76, "X–H": 2.18}, "Bader_charges": {"M": 2.53, "X": -1.45, "Y": -0.03, "H": 0.02}, "Y's_neighbours_Å": "H 0.76, Hf 2.29", "gap_at_Γ_eV": {"r²SCAN+rVV10": 3.31, "PBE0-D3(BJ)": 5.04}}, "top": {"distances_Å": {"M–X": 2.14, "M–Y": 2.02, "Y–H": 1.16, "X–H": 1.12}, "Bader_charges": {"M": 2.48, "X": -1.42, "Y": -0.49, "H": 0.5}, "gap_at_Γ_eV": {"r²SCAN+rVV10": 3.32, "PBE0-D3(BJ)": 5.04}}, "products": {"distances_Å": {"M–X": 2.16, "M–Y": 2.1, "Y–H": 3.35, "X–H": 1.0}, "Bader_charges": {"M": 2.5, "X": -1.47, "Y": -0.56, "H": 0.66}, "Y's_neighbours_Å": "Hf 2.10, Hf 2.15", "other_bonds_changed": {"made": {"Hf–H(Y)": 1}}, "gap_at_Γ_eV": {"r²SCAN+rVV10": 3.39, "PBE0-D3(BJ)": 5.08}}, "atoms_about_M_at_the_top_Å": "Hf(M) 0.00 0.00 0.00; O 0.43 -0.64 -1.85; H(Y) 2.01 0.13 0.10; N 0.48 -0.15 2.03; O -0.10 -2.09 0.20; H(H) 1.70 1.22 -0.18; O -1.50 0.99 -1.12; O(X) 0.86 1.91 -0.45; N -2.08 0.15 1.20; Si -1.12 -0.01 2.64; Si -2.54 1.35 0.09; Si 2.00 0.10 2.75; Si 1.11 2.55 -1.96; O 2.49 -2.25 -0.85; O 0.47 1.68 -3.19; N 2.98 -1.26 2.14; O 2.74 2.41 -1.99; Hf 4.22 -1.63 0.22; N 0.64 4.19 -1.74; O 4.80 0.19 0.10", "rates": {"25 °C": {"log10_prefactor_per_s": 13.4, "log10_rate_once_there_per_s": 1.2, "log10_rate_at_1_bar_per_s": -11.0, "its_range_over_the_methods": [-13.1, -9.4], "free_energy_of_reaction_eV": 1.33}, "400 °C": {"log10_prefactor_per_s": 12.9, "log10_rate_once_there_per_s": 7.5, "log10_rate_at_1_bar_per_s": -1.4, "its_range_over_the_methods": [-2.3, -0.7], "free_energy_of_reaction_eV": 1.83}, "900 °C": {"log10_prefactor_per_s": 12.7, "log10_rate_once_there_per_s": 9.5, "log10_rate_at_1_bar_per_s": 1.9, "its_range_over_the_methods": [1.4, 2.3], "free_energy_of_reaction_eV": 2.51}}}}, {"cell": 3, "atoms_M_and_X": [16, 46], "chosen_for": "being typical", "outcome": "The path has one saddle. The molecule rests on another atom than M, and the barrier includes its move from there, where it may split more easily. The products' lowest form is 1.02 eV under the path's own end. The products' relaxation stopped short of convergence, with a largest force of 0.04 eV/Å. M and X stay bonded in the products.", "over_the_free_gas_and_the_bare_film_eV": {"before the top": {"r²SCAN+rVV10": 0.33, "r²SCAN": 0.44, "rev-vdW-DF2": 0.45, "PBE0-D3(BJ)": 0.23}, "top": {"r²SCAN+rVV10": 2.55, "r²SCAN": 2.69, "rev-vdW-DF2": 2.48, "PBE0-D3(BJ)": 2.52}, "products": {"r²SCAN+rVV10": 1.36, "r²SCAN": 1.49, "rev-vdW-DF2": 1.38, "PBE0-D3(BJ)": 1.25}}, "barrier_eV": {"r²SCAN+rVV10": 2.22, "r²SCAN": 2.25, "rev-vdW-DF2": 2.02, "PBE0-D3(BJ)": 2.29}, "r²SCAN+rVV10": {"zero-point_energies_to_add_eV": {"before the top": 0.2, "top": 0.18, "products": 0.27}, "top's_imaginary_wavenumber_with_the_rest_of_the_film_held_per_cm": 97, "bare_film": {"M's_neighbours_Å": "O 1.96, O 1.99, N 2.11, O 2.11, O 2.18, N 2.33", "X's_neighbours_Å": "Si 1.64, Hf 2.04, Hf 2.11", "angles_at_X_from_M_degrees": [97, 100], "distances_Å": {"M–X": 2.11}, "Bader_charges": {"M": 2.53, "X": -1.47}, "gap_at_Γ_eV": {"r²SCAN+rVV10": 3.23, "PBE0-D3(BJ)": 4.96}}, "before the top": {"distances_Å": {"M–X": 2.12, "M–Y": 3.69, "Y–H": 0.76, "X–H": 3.61}, "Bader_charges": {"M": 2.53, "X": -1.47, "Y": -0.04, "H": 0.06}, "Y's_neighbours_Å": "H 0.76, Hf 2.15", "other_bonds_changed": {"made": {"Hf–H(Y)": 1}}, "gap_at_Γ_eV": {"r²SCAN+rVV10": 3.46, "PBE0-D3(BJ)": 5.17}}, "top": {"distances_Å": {"M–X": 2.93, "M–Y": 2.04, "Y–H": 1.21, "X–H": 1.07}, "Bader_charges": {"M": 2.46, "X": -1.45, "Y": -0.5, "H": 0.53}, "other_bonds_changed": {"made": {"Hf–H(Y)": 1}}, "gap_at_Γ_eV": {"r²SCAN+rVV10": 3.34, "PBE0-D3(BJ)": 5.06}}, "products": {"distances_Å": {"M–X": 2.36, "M–Y": 2.0, "Y–H": 3.21, "X–H": 1.0}, "Bader_charges": {"M": 2.47, "X": -1.47, "Y": -0.52, "H": 0.68}, "Y's_neighbours_Å": "Hf 1.97, Hf 2.00", "other_bonds_changed": {"made": {"Hf–H(Y)": 1}}, "gap_at_Γ_eV": {"r²SCAN+rVV10": 3.34, "PBE0-D3(BJ)": 5.06}}, "atoms_about_M_at_the_top_Å": "Hf(M) 0.00 0.00 0.00; O 0.43 1.83 -0.61; O 0.76 -0.55 -1.79; H(Y) -1.47 -0.82 -1.16; N 0.70 -0.04 1.96; O 0.06 -2.09 0.27; N -1.87 0.28 1.22; H(H) -2.27 0.08 -1.13; Si -0.89 0.10 2.65; O(X) -2.38 1.14 -1.27; Si -2.70 1.49 0.34; Hf -1.08 0.28 -2.91; Hf 0.65 -2.61 -1.64; O -2.12 2.95 0.63; O -0.57 -2.00 -3.22; O -3.07 -2.34 0.00; O -2.92 -0.64 -3.26; O -4.27 1.11 0.32; O -1.83 3.95 -2.08; N -2.38 1.90 -3.87; Hf -4.29 0.89 -3.54", "rates": {"25 °C": {"log10_prefactor_per_s": 13.1, "log10_rate_once_there_per_s": -24.5, "log10_rate_at_1_bar_per_s": -38.6, "its_range_over_the_methods": [-40.9, -37.3], "free_energy_of_reaction_eV": 1.94}, "400 °C": {"log10_prefactor_per_s": 12.9, "log10_rate_once_there_per_s": -3.8, "log10_rate_at_1_bar_per_s": -13.6, "its_range_over_the_methods": [-14.6, -13.1], "free_energy_of_reaction_eV": 2.47}, "900 °C": {"log10_prefactor_per_s": 12.7, "log10_rate_once_there_per_s": 3.2, "log10_rate_at_1_bar_per_s": -5.2, "its_range_over_the_methods": [-5.8, -4.9], "free_energy_of_reaction_eV": 3.19}}}, "doubts": ["Some of these results are doubtful; see the notes after them."], "notes_on_the_results": {"doubts": ["The path's own end is only 0.19 eV under its top, so the way on to the products' lowest form may pass higher."]}}], "run_times": ["r²SCAN+rVV10 relaxation of the film alone, in VASP, 3 runs (110 atoms): 228 to 423 s each on 16 vCPUs (AMD EPYC, Intel Xeon).", "a search for the reaction's paths with the learned potential PET-MAD and D3(BJ), 3 runs (112 atoms): 4,375 to 5,271 s each on 8 vCPUs (AMD EPYC).", "r²SCAN+rVV10 search for the saddle and its two sides, in VASP, with the learned potential PET-MAD choosing the steps, 6 runs (112 atoms): 1,479 to 4,307 s each on 16 vCPUs (AMD EPYC, Intel Xeon).", "r²SCAN+rVV10 relaxation of the products, in VASP, with the learned potential PET-MAD choosing the steps, 7 runs (112 atoms): 292 to 3,476 s each on 16 vCPUs (AMD EPYC, Intel Xeon).", "r²SCAN+rVV10 relaxation of the film once the gas is taken out, in VASP, with the learned potential PET-MAD choosing the steps, 7 runs (110 atoms): 242 to 859 s each on 16 vCPUs (AMD EPYC, Intel Xeon).", "a search for the molecule's other poses with the learned potential PET-MAD and D3(BJ), 6 runs (112 atoms): 60 to 94 s each on 4 vCPUs (AMD EPYC).", "single points in r²SCAN+rVV10, then rev-vdW-DF2, then r²SCAN, then PBE0-D3(BJ), in VASP, 22 runs (2 to 112 atoms): 162 to 6,117 s each on 16 vCPUs (AMD EPYC, Intel Xeon).", "r²SCAN+rVV10 vibrations of the reacting atoms, by finite differences, in VASP, 24 runs (110 to 112 atoms): 804 to 2,728 s each on 16 vCPUs (AMD EPYC, Intel Xeon).", "r²SCAN+rVV10 single points with no spin, opposed spins and as a triplet, in VASP, 12 runs (112 atoms): 1,066 to 3,679 s each on 16 vCPUs (AMD EPYC, Intel Xeon).", "r²SCAN+rVV10 relaxation and vibrations of the free gas, in VASP (2 atoms): 198 s on 16 vCPUs (AMD EPYC)."]}